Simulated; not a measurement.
{"formula": "LaOs4Sb12", "space_group": "Im-3", "property": "relaxed structure and ground state", "method": {"name": "r²SCAN+D4", "program": "dft", "in_general": "The crystal is relaxed with density functional theory in a plane-wave PAW code, using r²SCAN+D4, with spin. That is r²SCAN, a meta-GGA functional, with the D4 correction for dispersion forces. DFT starts from a learned potential's guess (PET-MAD or PET-OMat) where that lies near the starting structure, and from the starting structure too where the guess goes far. A few collinear magnetic orders are tried wherever a moment survives, and the relaxation keeps the starting symmetry unless such an order lowers it. All this is at 0 K, for perfectly ordered crystals, without zero-point energy, spin–orbit coupling or a Hubbard U. D4 adds an attraction between pairs of atoms, whose strength goes by their elements, their numbers of neighbours and their estimated charges, and a term for triples. For many elements the pairs' strength can change abruptly with the number of neighbours, which put steps of up to 40 meV per atom in the energies of their measured crystals as we scaled the cells. Such steps turned up with Be, Na, Mg, K, Ca, Cr, Mn, Fe, Co, Ni, Rb, Sr, Tc, Ru, Pd, In, Sn, Cs, Ba, Eu, Re, Os, Tl and Pb, though seldom with some of them. Smaller ones, of up to about 7 meV per atom, also turned up with some of the other elements, most often Mo and W."}, "notes": ["The dispersion term of r²SCAN+D4 can change abruptly with an atom's number of neighbours. As we scaled measured crystals' cells, this put steps of up to 13 meV per atom in the energies of some with Os. We didn't check this crystal or its elements' references for such a step. One could make its cell and energy wrong."], "values": {"volume_Å3_per_atom": 23.93, "density_g_per_cm3": 9.64, "formation_energy_eV_per_atom": -0.27, "band_gap_eV": 0.0, "magnetic_order": "none"}, "structure": {"cell": {"a": 9.335}, "sites": [["La", "2a", 0, 0, 0], ["Os", "8c", 0.25, 0.25, 0.25], ["Sb", "24g", 0, 0.157, 0.3407]], "relaxed_in": "r²SCAN+D4", "starting_structure": "a calculated one from the Materials Project", "before_relaxation": {"space_group": "Im-3", "cell": {"a": 9.366}, "sites": [["La", "2a", 0, 0, 0], ["Os", "8c", 0.25, 0.25, 0.25], ["Sb", "24g", 0, 0.1574, 0.3404]]}}, "notes_on_the_results": {"notes": ["Relaxed LaOs₄Sb₁₂: space group Im-3, 17 atoms in the primitive cell, 23.93 Å³ per atom, 9.64 g/cm³", "Neighbours: La has 12 Sb at 3.50 Å [distorted icosahedron]. Os has 6 Sb at 2.63 Å [octahedron, angles 84 to 96°]. Sb has 2 Os at 2.63 Å (125° apart), 2 Sb at 2.93 and 2.97 Å and 1 La at 3.50 Å.", "Formation energy: −0.270 eV per atom, from double hcp La (space group P6_3/mmc), hcp Os (space group P6_3/mmc) and rhombohedral Sb (space group R-3m).", "Magnetism: no moments survive from a start with parallel spins.", "Band gap (r²SCAN+D4): none, so it is a metal. Its Fermi level lies about 0.5 eV below a gap of about 0.7 eV, with 1 hole between them for every 17 atoms. The density of states at the Fermi level, averaged over about 0.1 eV, is 0.57 per eV per atom."]}, "run_times": {"this_calculation": ["r²SCAN+D4 single point, 4 runs (17 atoms): from 9 s (5×5×5 k-mesh, light settings) to 23 s (5×5×5 k-mesh, spin-polarised, light settings) on 4 vCPUs (AMD EPYC), summing to 60 s.", "r²SCAN+D4 relaxation (17 atoms, 5×5×5 k-mesh, 5 steps): 16 s on 16 vCPUs (Intel Xeon).", "r²SCAN+D4 single point with band energies (17 atoms, 5×5×5 k-mesh, bands at 35 k-points): 9 s on 16 vCPUs (Intel Xeon).", "Together these used 11 vCPU-minutes."]}}